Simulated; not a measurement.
{"material": "amorphous SiO₂/largely crystalline HfO₂ with an oxide layer of 50% W and 50% Yb, at 10.9×10¹⁴ cations/cm²", "family": "thinner and thicker dipole layers between amorphous silica and largely crystalline hafnia", "design": {"dopant": "Yb", "codopant": "W", "share": 50, "cations": 12}, "added_cations_1e14_per_cm2": {"W": 5.44, "Yb": 5.44}, "method": "Learned potentials made this structure. NEP89 quenched the two films, and PET-MAD relaxed them, and then, with every mass set to 25 u, melted the middle of the stack at 5000 K, held it at 3200 K for 4.5 ps, cooled it to 1400 K in 9 ps and then to 100 K, and relaxed it. r²SCAN in VASP at 420 eV (PAW, Γ point, dipole correction) then relaxed it for up to 12 steps, towards 0.12 eV/Å. Atoms tagged 0 stayed where the potentials put them, and those tagged 2 moved as one body. A threshold shift is the vacuum step of a blank, which is the same stack with a layer of HfO₂, less this stack's. The learned potential is poor for open 4f shells, so it melted Lu in place of Yb, and only the DFT relaxation tells the two apart. There Yb is trivalent, with its 4f electrons held in the core, so their levels are left out of the gap. Our DFT code has no PAW file of Eu, Gd or Yb with 4f in the core, so VASP calculated these cells. The undoped ones are our DFT code's. The blank's layer has as many cations as this one. What HSE06 adds to the blank is taken from a blank with eight. No cell was tested for whether bonds still join the silica to the hafnia.", "check_against_measurements": "At this dose the method failed its check. With La, Al and Y, mean shifts from the blank were 0.37 V off, where predicting no shift gives 0.29, though the three came out in the measured order. From the stack with no layer, which wasn't the check's zero, they were 0.20 V off. The measured values were interpolated or scaled from other doses, and the other elements and quantities are unchecked at this one. No measured shift was compared for W. No measured shift was compared for Yb.", "limits": "There is no silicon channel, gate metal or fixed charge, and the layer was put at the interface by hand. The potentials have no explicit long-range electrostatics. PET-MAD's energies favour large dipoles more than r²SCAN's do, so it probably exaggerates differences between layers. The slab's free faces can set its gap. The melt's height is fixed by an assumed volume for each oxide, which the added thickness mostly repeats.", "note": "This is one small glass. Its step scatters from glass to glass by 0.6 to 1.2 V, depending on the layer, so only the mean of many is a prediction. A state's shares are of its weight inside VASP's PAW spheres, and another division would give other shares.", "zero_of_the_shifts": "The blank only adds HfO₂ to HfO₂, which should shift nothing, yet its vacuum step lies 0.41 ± 0.05 V from that of the stack with no layer, for an unknown cause. So the zero of these shifts is unsure by about that much, and those from the blank were mostly more negative than the measured ones. This layer's mean shift is negative from the blank and positive from the stack with no layer, so the calculation doesn't show which way it moves a threshold.", "threshold_shift_of_all_cells_V": {"mean": -0.281, "standard_error": 0.092, "cells": 128, "mean_from_the_stack_with_no_layer": 0.129}, "r2SCAN": {"vacuum_step_hafnia_less_silica_eV": -0.683, "slab_gap_eV": 2.495, "highest_filled_state_shares": {"O": 0.95, "Si": 0.0, "Hf": 0.05, "W": 0.0, "Yb": 0.0}, "lowest_empty_state_shares": {"O": 0.23, "Si": 0.01, "Hf": 0.0, "W": 0.76, "Yb": 0.0}, "threshold_shift_V": -1.173, "largest_force_left_eV_per_angstrom": 0.46, "dopants": {"W": {"effective_coordination_number": 4.34, "oxygen_bond_angstrom": 1.831, "share_of_its_oxygens_on_Si": 0.21, "share_of_its_oxygens_on_Hf": 0.39}, "Yb": {"effective_coordination_number": 5.74, "oxygen_bond_angstrom": 2.217, "share_of_its_oxygens_on_Si": 0.14, "share_of_its_oxygens_on_Hf": 0.59}}, "Si_O_Si_bridges": 43, "oxygens_on_one_Si": 10, "O_O_bonds": 0}, "structure_from_the_learned_potentials": {"cell_angstrom": [10.5, 10.5, 32.0], "elements": "O O Si O O Si O Si Si O O O Si O O O O O O O O O O Si O O O O O Si Si O Si Si O O O O Si O O O O Si Si O Si Si Si O O Si Si O Si O O O Si O O O Si O Si O O Si O O O Si O O Hf O O O Hf O Hf O O O O O O Hf O O Hf O O O O O Hf O Hf O Hf O Hf O Hf Hf O Hf Hf Hf O Hf O O Hf O O Hf O Hf O Hf O O O O O O O O Hf Hf O Hf O O O O Hf O Hf O O O O W O O O O O Yb Yb O O O Yb W O W Yb O O W O Yb O O O O O O O O O W O W O Yb O O O", "tags": "101110010000011110111100011001100101111000100010100000101101001000011010121221211211122112111121122211222212222121212122112212211112111222211212111111111111111111111111111111111111111", "positions_angstrom": [[7.735, 9.004, 11.649], [4.267, 9.809, 8.928], [4.433, 9.863, 14.101], [9.879, 3.39, 13.612], [5.735, 10.003, 13.096], [1.011, 0.326, 6.881], [6.202, 9.382, 7.008], [2.013, 9.242, 12.209], [4.406, 6.244, 7.35], [1.91, 1.123, 5.78], [3.037, 5.492, 7.74], [6.726, 3.792, 5.32], [10.164, 8.204, 6.768], [1.039, 6.39, 10.22], [0.498, 9.189, 12.67], [3.555, 7.852, 19.26], [9.107, 3.918, 11.262], [7.624, 4.59, 7.738], [2.662, 7.97, 9.331], [6.417, 6.678, 11.066], [3.112, 2.709, 11.493], [3.055, 9.883, 13.283], [8.337, 10.475, 7.998], [10.288, 6.881, 9.31], [7.386, 8.302, 9.047], [1.857, 3.855, 9.464], [2.267, 10.084, 10.8], [5.408, 3.419, 7.602], [9.9, 5.67, 8.304], [2.555, 6.915, 10.546], [5.345, 5.404, 11.019], [10.489, 1.35, 7.586], [3.357, 1.663, 6.306], [1.663, 3.198, 10.922], [8.288, 2.269, 6.667], [0.407, 2.102, 10.812], [1.138, 4.314, 11.979], [3.812, 2.798, 14.048], [7.57, 7.772, 10.552], [9.252, 4.658, 5.816], [2.946, 2.609, 7.587], [0.332, 9.541, 6.155], [3.826, 5.897, 10.597], [2.288, 4.052, 7.916], [7.985, 3.82, 6.348], [8.599, 2.178, 9.302], [9.286, 2.378, 10.768], [4.647, 9.438, 7.387], [2.713, 9.586, 9.332], [0.233, 6.815, 6.133], [1.908, 10.267, 8.105], [6.268, 4.406, 8.591], [8.918, 1.454, 7.905], [4.84, 5.424, 5.984], [4.353, 3.005, 12.535], [10.433, 8.205, 8.382], [2.571, 7.714, 11.95], [6.135, 4.184, 10.175], [7.622, 9.087, 7.662], [9.088, 7.112, 10.456], [4.16, 0.255, 6.534], [5.475, 5.844, 8.558], [10.094, 4.548, 12.43], [4.175, 7.852, 7.14], [10.364, 5.351, 6.772], [8.543, 8.26, 6.609], [1.026, 4.237, 6.915], [3.366, 1.826, 15.325], [4.996, 4.51, 12.364], [4.233, 2.712, 5.39], [8.37, 1.361, 11.751], [5.255, 3.833, 6.005], [6.292, 1.037, 19.319], [6.69, 0.77, 26.619], [10.156, 4.531, 17.635], [6.693, 4.27, 26.629], [1.438, 0.768, 26.62], [5.59, 0.764, 23.015], [2.734, 9.511, 26.251], [5.839, 5.689, 15.72], [6.952, 6.003, 22.54], [9.46, 2.518, 24.86], [0.432, 9.221, 17.488], [8.135, 2.383, 20.774], [0.331, 6.129, 21.074], [9.131, 7.77, 26.672], [6.738, 6.017, 24.668], [4.352, 4.26, 21.267], [2.86, 4.24, 22.616], [6.735, 9.52, 24.662], [1.65, 5.974, 22.535], [0.551, 9.305, 20.747], [2.864, 7.778, 22.599], [9.191, 6.677, 17.801], [6.739, 2.527, 24.666], [2.999, 5.958, 20.792], [6.989, 2.524, 22.601], [1.486, 6.014, 24.668], [2.737, 2.514, 26.254], [6.69, 7.771, 26.621], [7.032, 9.507, 22.549], [8.067, 4.224, 22.67], [7.986, 9.517, 26.246], [4.206, 9.513, 24.86], [0.072, 0.768, 25.146], [7.987, 2.516, 26.25], [6.692, 3.195, 17.763], [7.987, 6.017, 26.253], [2.735, 6.012, 26.255], [0.072, 7.767, 25.147], [3.88, 7.764, 26.678], [4.419, 0.804, 21.364], [3.885, 4.263, 26.68], [5.534, 2.594, 21.178], [5.321, 7.765, 25.15], [0.353, 7.846, 23.015], [4.209, 6.015, 24.867], [1.877, 9.229, 19.194], [1.438, 7.764, 26.623], [0.075, 4.268, 25.15], [8.268, 6.177, 20.978], [1.75, 9.564, 22.553], [9.131, 0.765, 26.671], [9.458, 9.518, 24.854], [4.009, 4.359, 19.095], [3.879, 0.759, 26.673], [1.489, 2.524, 24.666], [5.558, 4.323, 23.017], [0.389, 4.262, 22.995], [0.389, 0.67, 22.919], [4.385, 7.803, 21.276], [5.326, 4.267, 25.154], [2.926, 0.799, 22.776], [1.67, 2.509, 22.464], [5.541, 9.5, 21.124], [4.211, 2.517, 24.866], [1.485, 9.515, 24.664], [9.134, 4.265, 26.674], [5.32, 0.765, 25.148], [8.119, 7.75, 22.954], [9.473, 7.7, 21.453], [1.442, 4.267, 26.628], [1.963, 0.568, 18.473], [9.459, 6.017, 24.864], [8.804, 4.118, 16.138], [8.688, 2.849, 14.884], [1.33, 7.273, 18.501], [8.934, 3.947, 19.014], [0.747, 5.992, 16.334], [3.659, 2.702, 16.704], [5.592, 7.751, 22.996], [9.577, 0.703, 21.177], [2.36, 2.696, 18.684], [1.42, 4.778, 18.819], [6.81, 8.162, 16.744], [3.056, 9.742, 20.839], [0.409, 0.802, 16.762], [10.416, 7.497, 16.844], [3.575, 6.004, 17.276], [7.587, 2.154, 18.957], [5.014, 4.28, 17.112], [4.663, 8.415, 14.828], [1.879, 1.261, 15.371], [6.164, 7.413, 15.355], [8.91, 1.133, 18.359], [9.54, 4.322, 21.101], [0.397, 2.493, 20.925], [0.59, 2.816, 17.406], [7.372, 7.534, 14.082], [7.069, 2.77, 14.322], [8.417, 9.37, 20.998], [3.084, 2.398, 20.762], [4.42, 0.557, 15.182], [6.257, 0.239, 10.2], [8.097, 0.784, 22.742], [2.78, 6.083, 18.846], [9.765, 8.092, 15.301], [6.702, 0.466, 11.797], [5.488, 6.042, 21.056], [9.361, 7.981, 13.143], [9.18, 1.246, 15.458], [9.763, 5.982, 12.962], [5.564, 1.907, 12.142]]}, "structure_after_r2SCAN": {"cell_angstrom": [10.5, 10.5, 32.0], "elements": "O O Si O O Si O Si Si O O O Si O O O O O O O O O O Si O O O O O Si Si O Si Si O O O O Si O O O O Si Si O Si Si Si O O Si Si O Si O O O Si O O O Si O Si O O Si O O O Si O O Hf O O O Hf O Hf O O O O O O Hf O O Hf O O O O O Hf O Hf O Hf O Hf O Hf Hf O Hf Hf Hf O Hf O O Hf O O Hf O Hf O Hf O O O O O O O O Hf Hf O Hf O O O O Hf O Hf O O O O W O O O O O Yb Yb O O O Yb W O W Yb O O W O Yb O O O O O O O O O W O W O Yb O O O", "tags": "101110010000011110111100011001100101111000100010100000101101001000011010121221211211122112111121122211222212222121212122112212211112111222211212111111111111111111111111111111111111111", "positions_angstrom": [[7.77, 9.058, 11.584], [4.267, 9.809, 8.928], [4.516, 9.812, 14.024], [9.606, 3.37, 13.613], [5.662, 9.938, 12.856], [1.011, 0.326, 6.881], [6.202, 9.382, 7.008], [2.042, 9.282, 12.209], [4.406, 6.244, 7.35], [1.91, 1.123, 5.78], [3.037, 5.492, 7.74], [6.726, 3.792, 5.32], [10.164, 8.204, 6.768], [1.048, 6.383, 10.206], [0.508, 9.295, 12.596], [4.409, 7.962, 18.972], [9.126, 3.917, 11.218], [7.624, 4.59, 7.738], [2.647, 7.991, 9.337], [6.45, 6.713, 11.064], [3.178, 2.758, 11.492], [3.06, 9.831, 13.346], [8.337, 10.475, 7.998], [10.288, 6.881, 9.31], [7.386, 8.302, 9.047], [1.891, 3.874, 9.484], [2.335, 10.124, 10.81], [5.408, 3.419, 7.602], [9.9, 5.67, 8.304], [2.553, 6.929, 10.549], [5.374, 5.452, 11.001], [10.489, 1.35, 7.586], [3.357, 1.663, 6.306], [1.694, 3.206, 10.949], [8.288, 2.269, 6.667], [0.445, 2.099, 10.785], [1.095, 4.249, 12.053], [4.073, 2.861, 14.002], [7.604, 7.788, 10.547], [9.252, 4.658, 5.816], [2.946, 2.609, 7.587], [0.332, 9.541, 6.155], [3.846, 5.941, 10.601], [2.288, 4.052, 7.916], [7.985, 3.82, 6.348], [8.599, 2.178, 9.302], [9.322, 2.371, 10.755], [4.647, 9.438, 7.387], [2.718, 9.603, 9.337], [0.233, 6.815, 6.133], [1.908, 10.267, 8.105], [6.268, 4.406, 8.591], [8.918, 1.454, 7.905], [4.84, 5.424, 5.984], [4.488, 3.033, 12.465], [10.433, 8.205, 8.382], [2.535, 7.733, 11.946], [6.151, 4.207, 10.169], [7.622, 9.087, 7.662], [9.109, 7.119, 10.455], [4.16, 0.255, 6.534], [5.475, 5.844, 8.558], [10.034, 4.511, 12.468], [4.175, 7.852, 7.14], [10.364, 5.351, 6.772], [8.543, 8.26, 6.609], [1.026, 4.237, 6.915], [3.73, 1.874, 15.265], [5.072, 4.56, 12.34], [4.233, 2.712, 5.39], [8.442, 1.326, 11.721], [5.255, 3.833, 6.005], [7.109, 1.225, 19.162], [7.554, 0.928, 26.325], [10.893, 4.725, 17.433], [7.557, 4.428, 26.335], [2.302, 0.926, 26.326], [6.441, 0.937, 22.727], [3.598, 9.669, 25.957], [6.465, 5.746, 15.395], [7.784, 6.166, 22.269], [10.324, 2.676, 24.566], [1.144, 9.38, 17.271], [8.996, 2.564, 20.589], [1.172, 6.293, 20.816], [9.995, 7.928, 26.378], [7.602, 6.175, 24.374], [5.194, 4.419, 21.0], [3.71, 4.402, 22.345], [7.598, 9.678, 24.368], [2.504, 6.136, 22.251], [1.39, 9.426, 20.486], [3.705, 7.942, 22.265], [9.991, 6.858, 17.834], [7.603, 2.684, 24.372], [3.828, 6.076, 20.506], [7.826, 2.689, 22.342], [2.35, 6.172, 24.374], [3.6, 2.672, 25.959], [7.554, 7.929, 26.327], [7.885, 9.67, 22.275], [8.896, 4.392, 22.434], [8.85, 9.675, 25.952], [5.07, 9.671, 24.566], [0.936, 0.926, 24.852], [8.851, 2.674, 25.956], [7.597, 3.166, 17.367], [8.851, 6.175, 25.959], [3.599, 6.17, 25.961], [0.936, 7.925, 24.853], [4.744, 7.922, 26.384], [5.279, 0.962, 21.086], [4.748, 4.42, 26.386], [6.394, 2.777, 20.905], [6.184, 7.922, 24.856], [1.208, 8.006, 22.74], [5.073, 6.172, 24.573], [2.674, 9.388, 18.929], [2.302, 7.922, 26.329], [0.939, 4.425, 24.856], [9.115, 6.327, 20.748], [2.607, 9.728, 22.266], [9.995, 0.922, 26.377], [10.322, 9.676, 24.56], [4.818, 4.478, 18.803], [4.743, 0.917, 26.379], [2.353, 2.682, 24.372], [6.396, 4.487, 22.736], [1.243, 4.398, 22.702], [1.257, 0.85, 22.607], [5.246, 7.96, 20.98], [6.19, 4.424, 24.86], [3.788, 0.936, 22.494], [2.538, 2.665, 22.194], [6.38, 9.656, 20.861], [5.075, 2.675, 24.572], [2.349, 9.673, 24.37], [9.998, 4.423, 26.38], [6.184, 0.922, 24.854], [8.96, 7.915, 22.687], [10.311, 7.86, 21.211], [2.306, 4.425, 26.334], [2.572, 0.736, 18.291], [10.323, 6.175, 24.57], [9.403, 4.569, 16.034], [8.722, 3.113, 15.205], [2.211, 7.462, 18.157], [9.646, 4.076, 18.798], [1.357, 6.136, 16.091], [4.204, 2.708, 16.608], [6.434, 7.905, 22.707], [10.42, 0.85, 20.88], [2.962, 2.839, 18.607], [2.2, 4.984, 18.533], [6.828, 8.138, 16.955], [3.898, 9.918, 20.518], [0.848, 0.976, 16.721], [11.094, 7.652, 16.708], [4.411, 6.07, 16.941], [8.447, 2.305, 18.784], [5.75, 4.175, 16.709], [4.789, 8.399, 14.801], [2.224, 1.386, 15.264], [6.376, 7.539, 15.404], [9.794, 1.169, 18.437], [10.365, 4.493, 20.894], [1.32, 2.689, 20.568], [1.209, 2.99, 17.264], [7.607, 8.089, 14.245], [6.984, 3.084, 14.919], [9.269, 9.523, 20.746], [3.956, 2.563, 20.545], [4.685, 0.537, 15.058], [6.315, 0.317, 10.076], [8.94, 0.937, 22.461], [3.648, 6.213, 18.55], [10.182, 8.173, 15.255], [6.774, 0.427, 11.696], [6.32, 6.199, 20.784], [9.492, 8.009, 13.201], [9.41, 1.544, 15.706], [9.737, 5.967, 12.977], [5.702, 1.943, 12.1]]}, "run_times": ["melt and quench of 2 cells with the learned potential PET-MAD, 64 runs (183 atoms): 2,363 to 5,221 s each on 4 vCPUs (AMD EPYC, Intel Xeon).", "r²SCAN relaxation in VASP, 128 runs (183 atoms): 1,918 to 6,652 s each on 16 vCPUs (AMD EPYC, Intel Xeon).", "HSE06 single point in VASP, 4 runs (183 atoms): 1,917 to 3,871 s each on 16 vCPUs (AMD EPYC)."]}